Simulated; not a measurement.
{"formula": "RhAs3", "space_group": "Im-3", "property": "relaxed structure and ground state", "method": {"name": "AM05", "program": "VASP 6.6.1", "in_general": "The crystal is relaxed with density functional theory in VASP, a plane-wave PAW code, using AM05, a GGA functional, with spin. DFT starts from a learned potential's guess (PET-MAD or PET-OMat) where that lies near the starting structure, and from the starting structure too where the guess goes far. A few collinear magnetic orders are tried wherever a moment survives, and the relaxation keeps the starting symmetry unless such an order lowers it. All this is at 0 K, for perfectly ordered crystals, without zero-point energy, spin–orbit coupling, a Hubbard U or long-range dispersion forces. VASP gives the energies, forces and stresses, and our own optimiser moves the atoms and the cell, with the stress corrected for the finite cutoff."}, "values": {"volume_Å3_per_atom": 18.83, "density_g_per_cm3": 7.23, "formation_energy_eV_per_atom": -0.462, "band_gap_eV": 0.0, "magnetic_order": "none"}, "structure": {"cell": {"a": 8.446}, "sites": [["Rh", "8c", 0.25, 0.25, 0.25], ["As", "24g", 0, 0.147, 0.3484]], "relaxed_in": "AM05", "starting_structure": "a measured one from the Crystallography Open Database", "before_relaxation": {"space_group": "Im-3", "cell": {"a": 8.451}, "sites": [["Rh", "8c", 0.25, 0.25, 0.25], ["As", "24g", 0, 0.1459, 0.3483]]}}, "measured": ["Measured at an unlisted temperature: a = 8.451 Å (Acta Chemica Scandinavica A 28, 99, 1974; COD 9015095). The relaxed volume is 0.2% smaller. In the measured cell, the relaxed fractional coordinates put every atom within 0.01 Å of its measured place."], "notes_on_the_results": {"notes": ["Relaxed RhAs₃: space group Im-3, 16 atoms in the primitive cell, 18.83 Å³ per atom, 7.23 g/cm³", "Neighbours: Rh has 6 As at 2.43 Å [RhAs₆ octahedron, angles 84 to 96°]. As has 2 Rh at 2.43 Å and 2 As at 2.48 and 2.56 Å.", "Formation energy: −0.462 eV per atom, from fcc Rh (space group Fm-3m) and grey As (space group R-3m).", "Magnetism: no moments survive from a start with parallel spins.", "Band gap (AM05): none, or under 0.05 eV, as the valence and conduction bands touch or nearly do. They are at most 0.01 eV apart, and the search goes no further. The density of states at the Fermi level, averaged over about 0.1 eV, is under 0.02 per eV per atom."]}, "run_times": {"this_calculation": ["VASP, AM05 single point, 2 runs (16 atoms): 94 s (6×6×6 k-mesh) and 7.0 min (3×3×3 k-mesh, spin-polarised, light settings) on 32 vCPUs (AMD EPYC).", "The learned potential PET-OMat, finite-difference Hessian to precondition DFT's relaxation (16 atoms): 12 s on 4 vCPUs (AMD EPYC).", "VASP, AM05 relaxation (16 atoms, 4×4×4 k-mesh, 3 steps): 1.8 min on 32 vCPUs (AMD EPYC).", "VASP, AM05 single point with band energies (16 atoms, 6×6×6 k-mesh, bands at 137 k-points): 6.6 min on 32 vCPUs (AMD EPYC).", "Together these used 9.0 vCPU-hours."]}}